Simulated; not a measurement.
{"step": "HCOOH* → HCO* + OH*", "covered_by": "(Cp)*, 3 in the cell, or 1.9 a nm²", "abbreviations": {"Cp": "cyclopentadienyl, C5H5"}, "face": "Ru(0001)", "about": "Part of a network of reactions for the thermal atomic layer deposition of Ru on itself. The slab was cut from the crystal at rev-vdW-DF2's lattice (a = 2.711, c = 4.276 Å), and is 6.4 Å thick, with its lowest 50% of atoms held. In rev-vdW-DF2's tests of this slab with Cl, CO and an adatom, a finer k-mesh than the energies' moved an energy of adsorption by up to 0.01 eV (0.5%), a wider cell (where the site was the same) by 0.01 eV (0.6%), and more held layers by 0.07 eV (3.3%), where the percentages are of those energies' mean size.", "method": "Plane-wave PAW DFT in our DFT code. rev-vdW-DF2 made the structures and vibrations, from starts that learned potentials proposed, and r²SCAN+rVV10, optB88-vdW and RPBE are single points on those structures. optB88-vdW is close kin to rev-vdW-DF2, so their agreement shows little. RPBE has no dispersion, so it binds large fragments too weakly, to the slab and to each other. A star marks what is adsorbed. Energies are electronic, with no zero-point energy unless they say so. PET-MAD ran with D3 dispersion. The slab is Ru100, with its lowest 50 atoms held, in a cell of 1.59 nm² by 22.5 Å, with a dipole correction. Its k-mesh is 2×2 shifted for structures and 3×3 shifted for energies, which are extrapolated from a Gaussian smearing of 0.2 eV. Each energy had a search for lower electronic states. rev-vdW-DF2's also tested for a magnet, and the other methods have spin only where it found one. In a bond or a structure the slab's atoms are marked (s) and the layer's (l), and z is from the slab's highest atom under the layer alone. Atoms count as bonded within 1.22 times the sum of their covalent radii plus 0.1 Å, and hollows of different stacking aren't told apart. Wavenumbers are with the slab held still, so by the reduced mass the stretch of a bond to one of its atoms is too low, by up to about half where that atom is much the lighter. The layer is held still too, so the stretch of a heavy atom's bond to one of its light atoms can be several times too low. The layer's copies are spectators, and whatever the equation names is added to them. Every structure has that same count, which stay whole on the slab but are arranged anew, and its energy is taken against the layer alone, as its own search arranged it, which needn't be the lowest way. What is added can squeeze the spectators into the rest of a small cell, which can cost more than on a wide face at this coverage. Only a metal atom that is added, bare or in a complex, may bond to spectators, and not if one of its ligands is their like. Any other bond to one counts as another species, and so as another step. Whether such a layer would form, or last at a process's temperature, isn't tested here. Each reactant and product is at its lowest found, in a cell of its own with the whole layer.", "the_layer_alone_in_rev-vdW-DF2": {"copies_by_their_bonds": {"C to 1 Ru (×5)": 3}}, "search": "The learned potential PET-MAD began 18 scans and 40 guesses with the bonds half made, tried tops in 64 further arrangements of the spectators, and refined the lowest. DFT tried 4 of its lowest paths, and a lower one may exist. Moves between sites, of the spectators too, are taken to be faster than the step.", "known_errors": ["Against 15 barriers of small molecules on Ru, Rh, Ir and NiAl, derived from measurements (three are those of functionals that match molecular beams, one of them RPBE), the mean absolute error was 0.41 eV (46% of the mean size) in rev-vdW-DF2, 0.50 (55%) in r²SCAN+rVV10, 0.35 (39%) in optB88-vdW and 0.16 (18%) in RPBE. On average rev-vdW-DF2 put the 7 from the gas 0.56 eV (77%) too low, the 5 splittings on the surface 0.29 eV (31%) too low and the 3 recombinations 0.28 eV (22%) too high. In rev-vdW-DF2, 29 differences between them of over 0.2 eV (0.87 on average) were 58% off, and 86% had the right sign. So rev-vdW-DF2 missed our pass mark (0.2 eV and 25%, with differences under 50% off and 85% right in sign). RPBE met it. Trends between faces are barely tested. No measured case had a halogen, a precursor or a large ligand, or was on Mo or a silicide.", "That check is of clean faces. Among spectators only two values were checked, water's binding among O on Ru and CO's barrier to burning among O on Rh (with 0.44 of a layer, against the measured 0.5), and the mean absolute error was 0.18 eV (20% of the mean size) in rev-vdW-DF2, 0.33 (37%) in r²SCAN+rVV10, 0.18 (21%) in optB88-vdW and 0.27 (30%) in RPBE. These are too few for a pass.", "A lower arrangement may exist. A fragment that is no step's reactant has seldom had such a start.", "Of 161 random states and tops on covered faces, a search twice as long from another seed found one lower by over 0.1 eV for 29 (18%), by 1.12 eV at most, and only a higher one for 25. It found one for 1 of the 2 that had none.", "In 14 random cases with no spin in the narrower cells, VASP's r²SCAN+rVV10 gave the saddles' heights over their two ends within 0.008 eV of this program's on average (1.0% of their mean size), and 0.04 eV at worst."], "outcome": "The top is a saddle that was converged on DFT's forces, with a negative curvature along its mode. DFT relaxations from its two sides gave the structures before and after it. Those could stop at 0.05 eV/Å, so either may be a shelf and no true minimum.", "top_above_the_reactants_eV": {"covered": {"rev-vdW-DF2": 0.03}, "clean": {"rev-vdW-DF2": 0.26, "r²SCAN+rVV10": 0.23, "optB88-vdW": 0.25, "RPBE": 0.57}}, "top_above_the_free_molecule_eV": {"covered": {"rev-vdW-DF2": -0.71, "r²SCAN+rVV10": -0.97, "optB88-vdW": -0.74, "RPBE": 0.49, "range": "1.46 eV, 201% of their mean size (0.26 eV without RPBE)", "signs": "differ, but only by RPBE's"}, "clean": {"rev-vdW-DF2": -0.58, "r²SCAN+rVV10": -0.79, "optB88-vdW": -0.61, "RPBE": 0.38}}, "rise_of_the_top_from_the_clean_face_eV": {"rev-vdW-DF2": -0.13, "r²SCAN+rVV10": -0.18, "optB88-vdW": -0.13, "RPBE": 0.1, "range": "0.28 eV, 207% of their mean size (0.05 eV without RPBE)", "signs": "differ, but only by RPBE's"}, "rates": {"about": "By transition-state theory, at kT/h over the highest in free energy of the top and the two sides, with no tunnelling, diffusion or count of equivalent paths. Where two fragments meet, a constant is per site, and is to be multiplied by both coverages. The adsorbate's atoms vibrate harmonically on a rigid slab, with imaginary modes and those under 50 cm⁻¹ raised to that, which understates the entropy of what is loosely bound. They leave out the layer's own vibrations and the entropy of its arrangements. The products apart have no energy here, so no rise to them is counted.", "°C": [200, 300, 400], "forward": {"rev-vdW-DF2_zero_point_change_to_the_top_eV": -0.03, "rev-vdW-DF2_prefactor_over_the_top_at_300_°C_per_s": "8.5e+11", "log10_rate_constant_per_s": {"rev-vdW-DF2": [11.8, 11.9, 11.9], "r²SCAN+rVV10": [12.7, 12.6, 12.6], "optB88-vdW": [11.6, 11.7, 11.8], "RPBE": [7.8, 8.5, 9.1], "range": [4.9, 4.1, 3.5], "range_without_RPBE": [1.1, 0.9, 0.8]}}, "from_the_gas": {"about": "Of an ideal gas that is trapped at every collision, and then either leaves or takes this step, on 15 sites a nm². It assumes a free way to where the path begins, which may be a ready hole in the layer, so the real chance may be orders of magnitude lower.", "collisions_per_site_and_s_at_10_Pa": [12000.0, 11000.0, 10000.0], "log10_chance_per_collision_if_the_way_in_is_free": {"rev-vdW-DF2": [0.0, 0.0, -0.1], "r²SCAN+rVV10": [0.0, 0.0, 0.0], "optB88-vdW": [0.0, 0.0, -0.1], "RPBE": [-10.0, -9.0, -8.3], "range": [10.0, 9.0, 8.3], "range_without_RPBE": [0.0, 0.0, 0.1]}}}, "in_rev-vdW-DF2": {"apart": {"HCOOH*": "O to 1 Ru", "OH*": "O to 2 Ru"}, "along_the_path": {"before": {"eV_against_the_top_on_the_structures_mesh": -0.09, "parting_C2–O4_Å": 1.54, "bonded": "O to 1 Ru (×2); C to 1 Ru"}, "top": {"eV_against_the_top_on_the_structures_mesh": 0.0, "parting_C2–O4_Å": 1.89, "bonded": "O to 1 Ru (×2); C to 1 Ru"}, "after": {"eV_against_the_top_on_the_structures_mesh": -0.44, "parting_C2–O4_Å": 3.44, "bonded": "O to 1 Ru (×2); C to 2 Ru"}}, "at_the_top": {"bonds_to_the_slab_Å": {"O1–Ru(s)": [2.12], "C2–Ru(s)": [2.09], "O4–Ru(s)": [2.1]}, "own_bonds_Å": {"O1–C2": 1.3, "C2–H3": 1.11, "O4–H5": 0.98}, "bader_charge_e": -0.82, "bader_charges_e": {"O1": -1.1, "C2": 0.68, "H3": 0.04, "O4": -0.97, "H5": 0.53}, "work_function_eV": {"the_layer_alone": 3.97, "with_it": 3.98}, "wavenumbers_cm-1": "279i 137 187 215 361 378 418 505 683 811 947 1195 1239 2854 3602", "to_the_nearest_spectators_Å": ["H3–H(l) 2.09", "O1–H(l) 2.26", "H5–H(l) 2.39"], "structure_Å": "O1 0.00 0.00 1.95; C2 0.26 -1.27 1.86; H3 0.64 -1.75 2.78; O4 -1.48 -2.00 2.01; H5 -1.89 -1.19 2.39; Ru(s) -0.43 0.42 -0.08; Ru(s) 0.88 -1.92 -0.03; Ru(s) -1.80 -1.95 -0.07; H(l) 0.39 -3.81 2.53; H(l) 0.53 2.13 2.50; H(l) -3.93 0.06 2.29"}}, "notes": ["HCO* has no energy on this layer, as no state was found in which both stay whole, with no bond between them that would count as another species.", "Some of the clean face's values are from a cell of another width.", "Where a top lies below the reactants or the products, the barrier is only the rise to the higher of those."], "doubts": ["The barrier to getting through the layer from the gas has no estimate here, and may be what limits this step."], "run_times": ["a search for a fragment's layers with the learned potential PET-MAD (180 atoms): 3,117 s on 16 vCPUs (AMD EPYC).", "anneals by molecular dynamics, and relaxations with a learned potential, and not DFT (130 atoms): 112 s on one shared H100.", "relaxations with a learned potential, and not DFT (130 atoms): 1 s on one shared H100.", "rev-vdW-DF2 relaxation of a slab in our DFT code, 4 runs (130 atoms): 353 to 556 s each on 16 vCPUs (AMD EPYC).", "rev-vdW-DF2 single point on a slab in our DFT code, with a search for lower electronic states, 4 runs (130 to 135 atoms): 76 to 1,208 s each on 16 vCPUs (AMD EPYC).", "a search for a fragment's poses with the learned potential PET-MAD (105 atoms): 618 s on 16 vCPUs (AMD EPYC).", "a search for a step's saddles with the learned potential PET-MAD, 2 runs (105 to 135 atoms): 1,603 to 2,641 s each on 16 vCPUs (AMD EPYC).", "a search for a fragment's poses among spectators with the learned potential PET-MAD (135 atoms): 630 s on 16 vCPUs (AMD EPYC).", "rev-vdW-DF2 search for a saddle and its ends in our DFT code, with the learned potential PET-MAD choosing the steps, 2 runs (135 atoms): 733 to 2,211 s each on 16 vCPUs (AMD EPYC).", "r²SCAN+rVV10 single point on a slab in our DFT code, with a search for lower electronic states, 2 runs (130 to 135 atoms): 332 to 433 s each on 16 vCPUs (AMD EPYC).", "optB88-vdW single point on a slab in our DFT code, with a search for lower electronic states, 2 runs (130 to 135 atoms): 132 to 147 s each on 16 vCPUs (AMD EPYC).", "RPBE single point on a slab in our DFT code, with a search for lower electronic states, 2 runs (130 to 135 atoms): 107 to 126 s each on 16 vCPUs (AMD EPYC).", "rev-vdW-DF2 force constants of an adsorbate by finite differences in our DFT code (135 atoms): 1,275 s on 16 vCPUs (AMD EPYC)."]}